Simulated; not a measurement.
{"formula": "LaNiO3", "space_group": "Pnma", "property": "plasma frequency and Fermi velocity", "method": {"name": "r²SCAN+U (U = 2.4 eV on Ni)", "program": "The DFT code and BoltzTraP2 26.3.1", "known_error": "In our tests on 28 metals, its plasma frequencies missed the measured ones by 13% in the median and were mostly too high, most of all in the magnets Fe and FeSn, at 1.7 and 2.6 times the measured."}, "notes": ["BoltzTraP2 interpolated the bands from 7446 irreducible k-points. The sums over the Fermi surface are at 300 K, without spin–orbit coupling. The plasma frequency is Drude's, unscreened. All electrons are taken to have one mean free path λ, which isn't calculated. Correlations that make electrons heavier are left out.", "These figures depend on the U, and this method can leave a real Mott insulator metallic.", "These are the figures of the magnetic order that is given, and can change much with that order.", "The remaining notes are on the crystal's structure and ground state.", "r²SCAN+U can choose the wrong magnetic order, or give one to a crystal that really has none."], "caution": "The crystal's structure or ground state is in some doubt; see the notes after the results.", "structure": {"cell": {"a": 5.403, "b": 7.67, "c": 5.496}, "sites": [["La", "4c", 0.0086, 0.25, 0.4968], ["Ni", "4a", 0, 0, 0], ["O", "4c", 0.498, 0.25, 0.5625], ["O", "8d", 0.2401, 0.5338, 0.7404]], "relaxed_in": "r²SCAN+U (U = 2.4 eV on Ni)", "starting_structure": "a calculated one from the Alexandria database"}, "values": {"plasma_frequency_eV": 2.86, "rms_fermi_velocity_1e5_m_per_s": 5.31, "resistivity_times_mean_free_path_1e-16_ohm_m2": 34.4, "lowest_plasma_frequency_eV": 2.72, "highest_plasma_frequency_eV": 2.97, "resistivity_times_mean_free_path_along_best_axis_1e-16_ohm_m2": 32.6, "resistivity_times_mean_free_path_along_worst_axis_1e-16_ohm_m2": 38.6, "spin_polarisation_of_current_percent": 100}, "ground_state": {"method": "r²SCAN+U", "program": "dft", "energy_above_hull_meV_per_atom": 0, "magnetic_order": "ferromagnetic"}, "notes_on_the_results": {"notes": ["The plasma frequency is 2.97 eV along a, 2.89 along c and 2.72 along b, with a root mean square of 2.86.", "The resistivity times λ is 32.6 × 10⁻¹⁶ Ω m² along c, 32.7 along a and 38.6 along b, with a harmonic mean of 34.4.", "The mean plasma frequency is 2.86 eV for the majority spin and 0.00 eV for the minority spin, which add in squares. In these sums the two spins have 0.13 and 0.00 states per eV and atom. With one relaxation time, the current's spin polarisation is 100%, in favour of the majority spin.", "The remaining notes are on the crystal's structure and ground state.", "The crystal comes out as a metal with its U, which suits insulators: a U favours moments, and an order of charges or orbitals that would open a gap can be missed."]}, "run_times": {"this_property": ["r²SCAN+U single point with band energies, 36 runs (20 atoms, 392 k-points, spin-polarised): from 37 s (bands at 172 k-points) to 2.0 min (bands at 320 k-points) on 16 vCPUs (AMD EPYC), summing to 45 min.", "BoltzTraP2, band interpolation and Boltzmann transport, 5 runs (20 atoms, 8 bands): from 4 s (72 irreducible k-points) to 45 s (2,700 irreducible k-points) on 4 vCPUs (Intel Xeon), summing to 68 s.", "BoltzTraP2, band interpolation and Boltzmann transport (20 atoms, 8 bands, 7,446 irreducible k-points): 3.9 min on 32 vCPUs (AMD EPYC).", "Together these used 14 vCPU-hours."]}}